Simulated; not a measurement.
{"formula": "C7H6K3N3O4PbS3", "space_group": "P2_1/m", "property": "refractive index and optical absorption", "method": {"name": "r²SCAN+rVV10 by independent particles, moved to HSE06's gap, without excitons, local fields, phonons or spin–orbit coupling", "program": "dft", "known_error": "In our tests on 54 crystals with direct gaps over 1.2 eV, it missed the refractive index measured below the gap by 3% on average, while Abbe numbers were about a quarter too high, and absorption near the edge was often only half the measured."}, "notes": ["Local fields, which are strong in a molecule or a molecular ion, would lower the index most along its bonds, and can halve the birefringence, though they hardly changed a carbonate's. If p, d or f levels of Pb form a band edge, spin–orbit coupling mixes them, which can brighten a weak or forbidden transition, though not one that parity forbids, and can shrink the spread between polarisations.", "The onsets share the error of HSE06's gap. In our tests on 56 compounds of Tl, Pb or Bi, HSE06 without spin–orbit coupling missed the measured gap by 0.5 eV on average, and was usually too wide.", "Coordinates of k are in the reciprocal axes of the conventional cell.", "The remaining notes are on the crystal's structure and ground state.", "The gap in r²SCAN+rVV10 is typically 20 to 30% too narrow, by our tests.", "With spin–orbit coupling a gap in r²SCAN+rVV10 is usually too narrow, so it needn't be nearer the real one than the gap without."], "caution": "Some of these results are doubtful; see the notes after them.", "structure": {"cell": {"a": 6.183, "b": 18.897, "c": 7.53, "beta": 106.69}, "sites": [["K", "2e", 0.2671, 0.25, 0.0715], ["K", "4f", 0.3692, 0.0925, 0.3952], ["Pb", "2e", 0.9353, 0.25, 0.4477], ["C", "2e", 0.4892, 0.25, 0.6196], ["C", "4f", 0.0533, 0.5784, 0.3389], ["C", "4f", 0.2074, 0.6362, 0.8236], ["C", "4f", 0.2419, 0.5691, 0.9342], ["O", "4f", 0.0117, 0.6648, 0.7777], ["O", "4f", 0.3672, 0.6622, 0.7724], ["N", "2e", 0.3583, 0.25, 0.4692], ["N", "4f", 0.2157, 0.5438, 0.3988], ["H", "4f", 0.1011, 0.5588, 0.99], ["H", "4f", 0.2571, 0.5254, 0.8431], ["H", "4f", 0.3989, 0.5721, 0.0465], ["S", "2e", 0.6656, 0.25, 0.824], ["S", "4f", 0.1757, 0.1256, 0.744]], "relaxed_in": "r²SCAN+rVV10", "starting_structure": "a measured one from the Crystallography Open Database"}, "values": {"refractive_index_at_long_wavelengths": 1.77, "electronic_permittivity": 3.12, "refractive_index_at_589_nm": 1.81, "refractive_index_at_589_nm_by_polarisation": {"at 23° from c": 1.68, "along b": 1.77, "at 40° from a": 1.96}, "birefringence_at_long_wavelengths": 0.246, "birefringence_at_589_nm": 0.276, "abbe_number": 25, "onset_of_direct_absorption_at_1_per_μm_eV": 4.78, "onset_above_band_gap_eV": 0.06, "onset_of_direct_absorption_at_10_per_μm_eV": 5.06, "direct_absorption_at_589_nm_per_μm": 0, "efficiency_of_an_ideal_solar_cell_0.5_μm_thick_by_direct_absorption_percent": 0.0}, "ground_state": {"method": "r²SCAN+rVV10", "program": "dft", "energy_above_hull_meV_per_atom": 142, "magnetic_order": "none"}, "notes_on_the_results": {"notes": ["Every transition is moved up by 0.69 eV, which makes the least direct gap 4.74 eV, as in HSE06. That is also its band gap, to within 0.02 eV.", "The transition across r²SCAN+rVV10's least direct gap, at the zone-boundary point k = (0.5, 0, 0), is weak: its Kane energy 2|p|²/m is 0.33 eV, as a mean over polarisations. That is summed over the 2 transitions within about 0.03 eV of the lowest. The first transition at that point whose mean Kane energy is 1 eV or more lies 0.46 eV higher.", "Some polarisation reaches 1 per μm at 4.76 eV, and at 5.06 eV all of them do, a spread of 0.30 eV. The first polarisation lies at 34° from a and the last at 20° from c, 87° apart.", "Up to 12 eV, the mean ε₂, smoothed by 0.1 eV, has peaks of 3.5 at 5.7 eV and 6.0 at 6.5 eV.", "Spin–orbit coupling, which is left out, narrows the least direct gap by 0.47 eV, and may move the onsets by as much.", "The remaining notes are on the crystal's structure and ground state.", "The ground state's band edges weren't searched for again with spin–orbit coupling, so its gap with that may be too wide."]}, "run_times": {"this_property": ["HSE06 single point with band energies (54 atoms, 9 k-points, bands at 9 k-points): 41 s on 32 vCPUs (AMD EPYC).", "r²SCAN+rVV10 single point with independent-particle optics (54 atoms, 20 k-points, 305 bands, k·p interpolation between the k-points): 60 s on 16 vCPUs (AMD EPYC).", "r²SCAN+rVV10 single point with independent-particle optics (54 atoms, 20 k-points, 1 k-point for the optics, 97 empty bands): 48 s on 16 vCPUs (AMD EPYC).", "Together these used 51 vCPU-minutes."]}}